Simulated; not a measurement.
{"material": "bilayer NaTaCl₆", "family": "bilayers of layered halides, oxides and other crystals", "design": {"layer": "NaTaCl6"}, "joint": "bilayer NaTaCl₆", "method": "Two layers in vacuum, at 0 K, with their atoms and lattice relaxed in r²SCAN+rVV10 (PAW, 500 eV, and 700 eV for the lattice). They are also pressed up to 1.2 Å closer and relaxed again, and the lower minimum is kept. Stiffnesses are those between the layers' centres of mass, with each plane of atoms free to move as a whole, and that for shear is the mean of two directions. The parted layers keep the joint's lattice. Where a crystal has two unlike gaps that alternate, only one is calculated. Band gaps are found on a k-mesh, where any spin–orbit shift is r²SCAN's, and any shift to HSE06 is interpolated from a mesh that may be coarser. Energies and forces have no spin–orbit coupling or dipole correction. No other stacking, magnetic order or charge-density wave is sought.", "check_against_measurements": {"summary": "The gap was compared with those of 43 bulk crystals (Crystallography Open Database), 36 of them with halogens outermost. On the 40 that gave a value it was 0.02 Å too wide on average, and 0.11 Å off in a change between two of them, against 1.0 Å for predicting none. Only three had gaps under 2 Å, which came out about 0.16 Å too narrow, and without them the error is 0.09 Å against 0.46. All but one had at most 8 atoms in a layer's cell, as only half of the list does. The comparison leaves out hydroxides, which are unchecked, and five layers with pnictogens outermost that had been compared earlier, one of which was 1.1 Å wider than its bulk crystal. The stiffnesses were compared with 13 crystals' each, nearly all from a bulk crystal's elastic constants or vibrations, which needn't be a bilayer's. A change in the shear stiffness was off by a factor of 2.3, against 2.7 for predicting none, and one in the normal stiffness by a factor of 2.6, which is no better than predicting none. Without that same pnictogen the factors are 1.5 and 1.9. The work of separation is unchecked.", "properties": {"gap between the layers": {"bar": "met", "least_change_taken_as_resolved": "0.35 Å"}}, "failed": {"normal stiffness": "an error in a change of 0.96 in the logarithm, against a bar of 0.25 and 0.88 for predicting no change"}}, "start": "The layers began as they lie in a library's structure of the crystal, in space group 14, which a learned potential had relaxed. Their gap began at 0.51 Å. Once relaxed, they were pressed 1.2 Å closer and relaxed again, which led to the same energy, within 0.002 J/m².", "spins": "The calculation has no spin polarisation, since parallel spins didn't lower the energy of one layer, as it began, by over 5 meV a cell.", "k_mesh": [9, 8], "values": {"normal_stiffness_GPa_per_nm": 31.4, "breathing_mode_per_cm": 22.4, "breathing_mode_share_of_rigid_motion": 0.87, "shear_stiffness_GPa_per_nm": 15.0, "shear_modes_per_cm": [14.2, 17.1], "gap_between_outermost_nuclei_angstrom": 0.13, "nearest_atoms": "Cl–Cl", "nearest_distance_angstrom": 3.54, "work_of_separation_J_per_m2": 0.219, "rigid_pull_angstrom_and_J_per_m2": [[-0.358, 0.0424], [-0.178, 0.0086], [0.002, 0.0], [0.182, 0.0061], [0.362, 0.0199], [0.542, 0.0373], [0.722, 0.0556], [0.902, 0.0735], [1.082, 0.0901]], "one_layer_as_it_lies_in_the_joint": {"method": "HSE06 plus r²SCAN's spin–orbit shift", "band_gap_eV": 4.09}, "bilayer": {"method": "HSE06 plus r²SCAN's spin–orbit shift", "band_gap_eV": 4.06}}, "structure_before_relaxing": {"lattice_angstrom": [[6.6911, 0.0, 0.0], [0.0, 7.1342, 0.0], [0.0, 0.0, 34.56]], "symbols": ["Na", "Na", "Cl", "Cl", "Ta", "Cl", "Ta", "Cl", "Cl", "Cl", "Cl", "Cl", "Cl", "Cl", "Cl", "Cl", "Na", "Cl", "Na", "Cl", "Ta", "Cl", "Cl", "Cl", "Cl", "Cl", "Ta", "Cl", "Cl", "Cl", "Cl", "Cl"], "positions_angstrom": [[1.756, 1.337, 12.19], [5.67, 4.905, 12.459], [0.224, 6.845, 14.144], [6.441, 0.051, 10.525], [5.277, 2.033, 9.686], [3.011, 5.898, 12.662], [2.148, 5.6, 14.963], [0.51, 3.278, 10.505], [4.414, 2.331, 11.987], [3.42, 0.73, 9.235], [0.985, 3.618, 14.124], [3.145, 0.473, 15.531], [4.28, 4.041, 9.118], [4.006, 4.297, 15.414], [6.22, 1.749, 7.622], [1.206, 5.316, 17.027], [5.914, 5.797, 22.37], [0.755, 0.289, 20.416], [2.001, 2.23, 22.101], [4.251, 6.404, 25.325], [2.393, 5.102, 24.874], [0.469, 3.856, 24.055], [3.256, 4.804, 22.573], [1.229, 7.083, 24.035], [4.525, 6.661, 19.029], [6.686, 3.516, 20.436], [5.522, 1.535, 19.597], [4.659, 1.236, 21.898], [3.39, 3.094, 25.442], [3.665, 2.837, 19.146], [1.451, 5.385, 26.938], [6.465, 1.818, 17.533]], "layer": [0, 0, 0, 0, 0, 0, 0, 0, 0, 0, 0, 0, 0, 0, 0, 0, 1, 1, 1, 1, 1, 1, 1, 1, 1, 1, 1, 1, 1, 1, 1, 1]}, "structure": {"lattice_angstrom": [[6.3651, 0.0057, 0.0], [0.0061, 6.7877, 0.0], [0.0, 0.0, 34.56]], "symbols": ["Na", "Na", "Cl", "Cl", "Ta", "Cl", "Ta", "Cl", "Cl", "Cl", "Cl", "Cl", "Cl", "Cl", "Cl", "Cl", "Na", "Cl", "Na", "Cl", "Ta", "Cl", "Cl", "Cl", "Cl", "Cl", "Ta", "Cl", "Cl", "Cl", "Cl", "Cl"], "positions_angstrom": [[1.653, 1.292, 12.494], [5.41, 4.685, 12.692], [0.112, 6.568, 14.398], [6.126, -0.048, 10.793], [4.961, 1.944, 10.075], [2.801, 5.559, 12.804], [2.068, 5.342, 15.149], [0.559, 3.177, 10.766], [4.287, 2.151, 12.439], [3.052, 0.704, 9.702], [0.935, 3.345, 14.382], [3.058, 0.575, 15.618], [3.922, 3.952, 9.644], [3.974, 4.123, 15.585], [5.791, 1.688, 7.971], [1.159, 5.067, 17.214], [5.65, 5.502, 22.064], [0.826, 0.22, 20.16], [1.893, 2.109, 21.866], [4.251, 6.09, 24.856], [2.342, 4.85, 24.483], [0.378, 3.611, 23.792], [3.016, 4.643, 22.119], [1.177, 6.843, 23.765], [4.245, 6.219, 18.94], [6.368, 3.449, 20.176], [5.235, 1.452, 19.409], [4.502, 1.235, 21.754], [3.381, 2.843, 24.914], [3.329, 2.671, 18.973], [1.512, 5.106, 26.587], [6.144, 1.727, 17.344]], "layer": [0, 0, 0, 0, 0, 0, 0, 0, 0, 0, 0, 0, 0, 0, 0, 0, 1, 1, 1, 1, 1, 1, 1, 1, 1, 1, 1, 1, 1, 1, 1, 1]}, "run_times": ["r²SCAN+rVV10 single points, 2 runs (16 atoms): 27 to 73 s each on 16 vCPUs (AMD EPYC).", "r²SCAN+rVV10 relaxation of the lattice in the DFT code, 2 runs (32 atoms): 877 to 1,725 s each on 16 vCPUs (AMD EPYC, Intel Xeon).", "r²SCAN+rVV10 relaxation, 3 runs (16 to 32 atoms): 83 to 445 s each on 16 vCPUs (AMD EPYC, Intel Xeon).", "r²SCAN+rVV10 single points, 27 runs (32 atoms): 128 to 880 s each on 16 vCPUs (AMD EPYC, Intel Xeon).", "r²SCAN+rVV10 band edges, 4 runs (16 to 32 atoms): 24 to 68 s each on 16 vCPUs (AMD EPYC).", "r²SCAN spin–orbit band edges, 2 runs (16 to 32 atoms): 311 to 470 s each on 60 vCPUs (Intel Xeon).", "HSE06 band edges, 2 runs (16 to 32 atoms): 195 to 725 s each on 16 vCPUs (AMD EPYC)."]}